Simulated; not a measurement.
{"formula": "TiTaS3", "space_group": "P2_1/m", "property": "band gap", "method": {"name": "HSE06, without phonons or spin–orbit coupling, but for the values that name the coupling", "program": "dft", "known_error": "In our tests HSE06 closed several narrow gaps, of up to 0.3 eV, and an optical one of 0.75 eV. A zero can also be false where the real crystal has a lower symmetry."}, "notes": ["The calculation keeps the crystal's symmetry, so it could miss a gap that needs orbitals or charges to order, or atoms to pair."], "values": {"band_gap_eV": 0.0, "band_gap_with_spin_orbit_eV": 0.0}, "structure": {"cell": {"a": 6.146, "b": 3.354, "c": 8.853, "beta": 103.88}, "sites": [["Ti", "2e", 0.2234, 0.25, 0.4951], ["Ta", "2e", 0.3774, 0.25, 0.8608], ["S", "2e", 0.5291, 0.25, 0.3365], ["S", "2e", 0.7669, 0.25, 0.9909], ["S", "2e", 0.9874, 0.25, 0.6762]], "relaxed_in": "r²SCAN", "starting_structure": "a calculated one from the Alexandria database"}, "ground_state": {"method": "r²SCAN", "program": "dft", "energy_above_hull_meV_per_atom": 106, "band_gap_eV": 0.0, "band_gap_with_spin_orbit_eV": 0.0, "magnetic_order": "none"}, "notes_on_the_results": {"notes": ["When HSE06 is made self-consistent with spin–orbit coupling, there is still no gap."]}, "run_times": {"this_property": ["HSE06 single point with band energies (10 atoms, 80 k-points, bands at 7 k-points): 25 s on 16 vCPUs (AMD EPYC).", "HSE06 single point (10 atoms, 80 k-points): 12 s on 16 vCPUs (AMD EPYC).", "r²SCAN+SOC single point with band energies (10 atoms, 150 k-points, with a search for the band edges over many further k-points): 13 s on 16 vCPUs (AMD EPYC).", "HSE06+SOC single point with band energies (10 atoms, 80 k-points, bands at 1 k-point): 2.1 min on 16 vCPUs (AMD EPYC).", "Together these used 47 vCPU-minutes."]}}